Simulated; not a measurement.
{"formula": "BaClF", "space_group": "P4/nmm", "property": "formation and cohesive energy", "units": {"formation energy": "eV per atom", "cohesive energy": "eV per atom"}, "notes": ["The measured volume is a single paper's, mostly at room temperature, and other papers' can differ from it by 1 or 2%.", "These energies are for 0 K, without zero-point motion, and without spin–orbit coupling unless their method names it.", "The starting structure is a measured one from the Crystallography Open Database, with 6 atoms in the primitive cell.", "A method without structure_from relaxed the crystal itself. Its time sums all of its runs on this crystal, with any search of magnetic orders. A method with structure_from starts from that ground state, whose runs its time leaves out, and so does one with relaxed_again_from, which then relaxes the crystal by its own method. Runs on elements and free atoms, which many crystals share, are mostly left out too. Machines differ, so like runs' times can differ severalfold. K-points are counted before symmetry."], "calculated": {"the local density approximation": [{"method": "LDA", "program": "our DFT code", "notes": ["Its PAW files were made for PBE, and in tests two programs' LDA formation energies typically differed by 0.01 eV per atom, and by 0.02 in oxides."], "values": {"formation energy": -3.545}, "volume_above_measured_percent": -7.4, "vCPU_hours": 0.02, "longest_run": "Our DFT code, LDA relaxation (6 atoms, 64 k-points, 6 steps): 7 s on 4 vCPUs (AMD EPYC)"}], "GGAs": [{"method": "BLYP", "program": "our DFT code", "values": {"formation energy": -3.393}, "volume_above_measured_percent": 8.1, "vCPU_hours": 0.021, "longest_run": "Our DFT code, BLYP relaxation (6 atoms, 64 k-points, 8 steps): 9 s on 4 vCPUs (AMD EPYC)"}, {"method": "PBE", "program": "our DFT code", "values": {"formation energy": -3.3}, "volume_above_measured_percent": 3.2, "vCPU_hours": 0.018, "longest_run": "Our DFT code, PBE relaxation (6 atoms, 64 k-points, 6 steps): 6 s on 4 vCPUs (AMD EPYC)"}, {"method": "PBEsol", "program": "our DFT code", "values": {"formation energy": -3.336}, "volume_above_measured_percent": -3.1, "vCPU_hours": 0.019, "longest_run": "Our DFT code, PBEsol relaxation (6 atoms, 64 k-points, 6 steps): 6 s on 4 vCPUs (AMD EPYC)"}, {"method": "revPBE", "program": "our DFT code", "values": {"formation energy": -3.183}, "volume_above_measured_percent": 8.1, "vCPU_hours": 0.02, "longest_run": "Our DFT code, revPBE relaxation (6 atoms, 64 k-points, 7 steps): 8 s on 4 vCPUs (AMD EPYC)"}, {"method": "RPBE", "program": "our DFT code", "values": {"formation energy": -3.191}, "volume_above_measured_percent": 9.8, "vCPU_hours": 0.022, "longest_run": "Our DFT code, RPBE relaxation (6 atoms, 64 k-points, 7 steps): 11 s on 4 vCPUs (AMD EPYC)"}], "GGAs with dispersion forces": [{"method": "BEEF-vdW", "program": "VASP 6.6.1", "values": {"formation energy": -3.478}, "volume_above_measured_percent": 6.2}, {"method": "optB86b-vdW", "program": "VASP 6.6.1", "values": {"formation energy": -3.519}, "volume_above_measured_percent": -1.2}, {"method": "optB88-vdW", "program": "VASP 6.6.1", "values": {"formation energy": -3.588}, "volume_above_measured_percent": -0.1}, {"method": "PBE+D3", "program": "our DFT code", "values": {"formation energy": -3.42}, "volume_above_measured_percent": 0.0, "vCPU_hours": 0.018, "longest_run": "Our DFT code, PBE+D3 relaxation (6 atoms, 64 k-points, 5 steps): 5 s on 4 vCPUs (AMD EPYC)"}, {"method": "rev-vdW-DF2", "program": "VASP 6.6.1", "values": {"formation energy": -3.487}, "volume_above_measured_percent": -0.7}, {"method": "revPBE+D3", "program": "our DFT code", "values": {"formation energy": -3.401}, "volume_above_measured_percent": 1.7, "vCPU_hours": 0.018, "longest_run": "Our DFT code, revPBE+D3 relaxation (6 atoms, 64 k-points, 5 steps): 5 s on 4 vCPUs (Intel Xeon)"}, {"method": "rVV10", "program": "VASP 6.6.1", "values": {"formation energy": -3.519}, "volume_above_measured_percent": 0.7}, {"method": "vdW-DF-cx", "program": "VASP 6.6.1", "values": {"formation energy": -3.455}, "volume_above_measured_percent": -2.2}, {"method": "vdW-DF2", "program": "VASP 6.6.1", "values": {"formation energy": -3.646}, "volume_above_measured_percent": 7.0}, {"method": "vdW-DF3-opt2", "program": "VASP 6.6.1", "values": {"formation energy": -3.516}, "volume_above_measured_percent": -1.6}], "meta-GGAs": [{"method": "LAK", "program": "VASP 6.6.1", "values": {"formation energy": -3.737}, "volume_above_measured_percent": 2.4}, {"method": "MS2", "program": "VASP 6.6.1", "values": {"formation energy": -3.397}, "volume_above_measured_percent": 0.2}, {"method": "r²SCAN", "program": "our DFT code", "values": {"formation energy": -3.637, "cohesive energy": 5.04}, "volume_above_measured_percent": 0.7, "vCPU_hours": 0.028, "longest_run": "Our DFT code, r²SCAN relaxation (6 atoms, 64 k-points, 5 steps): 10 s on 4 vCPUs (AMD EPYC)"}, {"method": "r²SCAN", "program": "VASP 6.6.1", "values": {"formation energy": -3.639, "cohesive energy": 5.02}, "volume_above_measured_percent": 0.7}, {"method": "r²SCAN+D3", "program": "our DFT code", "values": {"formation energy": -3.698}, "volume_above_measured_percent": -0.7, "vCPU_hours": 0.029, "longest_run": "Our DFT code, r²SCAN+D3 relaxation (6 atoms, 64 k-points, 6 steps): 8 s on 4 vCPUs (AMD EPYC)"}, {"method": "r²SCAN+D4", "program": "our DFT code", "values": {"formation energy": -3.682}, "volume_above_measured_percent": -0.2, "vCPU_hours": 0.03, "longest_run": "Our DFT code, r²SCAN+D4 relaxation (6 atoms, 64 k-points, 6 steps): 12 s on 4 vCPUs (AMD EPYC)"}, {"method": "r²SCAN+rVV10", "program": "our DFT code", "values": {"formation energy": -3.708, "cohesive energy": 5.18}, "volume_above_measured_percent": -1.3, "vCPU_hours": 0.096, "longest_run": "Our DFT code, r²SCAN+rVV10 relaxation (6 atoms, 64 k-points, 6 steps): 46 s on 4 vCPUs (AMD EPYC 7R43)"}, {"method": "SCAN", "program": "VASP 6.6.1", "values": {"formation energy": -3.661}, "volume_above_measured_percent": -0.1}], "hybrid functionals": [{"method": "B3LYP", "program": "our DFT code", "values": {"formation energy": -3.576}, "volume_above_measured_percent": 5.2, "vCPU_hours": 0.18, "longest_run": "Our DFT code, B3LYP relaxation (6 atoms, 32 k-points, 5 steps): 28 s on 16 vCPUs (AMD EPYC)"}, {"method": "HSE06", "program": "our DFT code", "values": {"formation energy": -3.458}, "volume_above_measured_percent": 1.5, "vCPU_hours": 0.16, "longest_run": "Our DFT code, HSE06 relaxation (6 atoms, 32 k-points, 4 steps): 22 s on 16 vCPUs (AMD EPYC)"}, {"method": "HSE06+D3", "program": "our DFT code", "values": {"formation energy": -3.612}, "volume_above_measured_percent": -2.7, "vCPU_hours": 0.24, "longest_run": "Our DFT code, r²SCAN+rVV10 relaxation (6 atoms, 64 k-points, 6 steps): 46 s on 4 vCPUs (AMD EPYC 7R43)"}, {"method": "HSEsol", "program": "our DFT code", "values": {"formation energy": -3.503}, "volume_above_measured_percent": -3.1, "vCPU_hours": 0.19, "longest_run": "Our DFT code, HSEsol relaxation (6 atoms, 32 k-points, 6 steps): 29 s on 16 vCPUs (AMD EPYC)"}, {"method": "PBE0", "program": "our DFT code", "values": {"formation energy": -3.483}, "volume_above_measured_percent": 1.4, "vCPU_hours": 0.18, "longest_run": "Our DFT code, PBE0 relaxation (6 atoms, 32 k-points, 3 steps): 27 s on 16 vCPUs (AMD EPYC)"}, {"method": "r²SCAN0", "program": "our DFT code", "values": {"formation energy": -3.718}, "volume_above_measured_percent": -0.1, "vCPU_hours": 0.18, "longest_run": "Our DFT code, r²SCAN0 relaxation (6 atoms, 32 k-points, 5 steps): 26 s on 16 vCPUs (AMD EPYC)"}, {"method": "r²SCANh", "program": "our DFT code", "values": {"formation energy": -3.671}, "volume_above_measured_percent": 0.5, "vCPU_hours": 0.14, "longest_run": "Our DFT code, r²SCANh relaxation (6 atoms, 32 k-points, 4 steps): 19 s on 16 vCPUs (AMD EPYC)"}]}, "without_a_value": [{"methods": ["AM05 in VASP"], "why": "It ran, and gave no value of this that we count. Its report says: Elemental Cl couldn't be calculated in AM05, so there is no formation energy."}, {"methods": ["revTPSS in VASP"], "why": "It gave no result. The electrons did not reach self-consistency."}, {"methods": ["OFR2 in VASP"], "why": "Our set-up doesn't run it."}]}